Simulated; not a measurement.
{"formula": "BaCaAg2In2", "space_group": "P-3m1", "property": "Bader charges", "method": {"name": "r²SCAN, with Bader's analysis of the density", "program": "our DFT code", "known_error": "In our tests on over 100 crystals, our DFT code's and VASP's mean charges of an element differed by 0.01 e in the median, and by about 0.3 e at most, in perchlorates, where our DFT code's match a calculation with all the electrons."}, "notes": ["A Bader charge is not an oxidation state: in a salt it's usually smaller, and in an alloy it also counts how the atoms share the space.", "Our own script averages the atoms' charges, and gives any maximum of the density on a bond between two like atoms of a non-metal or metalloid to those atoms.", "Electrons between the atoms, as in an electride, count as an atom's unless the density has a maximum there."], "values": {"mean_charges_e": {"Ba": 1.28, "Ca": 1.37, "Ag": -0.89, "In": -0.43}, "mean_basin_volumes_Å3": {"Ba": 31.6, "Ca": 14.3, "Ag": 30.5, "In": 32.3}}, "structure": {"cell": {"a": 4.939, "c": 8.115}, "sites": [["Ba", "1a", 0, 0, 0], ["Ca", "1b", 0, 0, 0.5], ["Ag", "2d", "1/3", "2/3", 0.3136], ["In", "2d", "1/3", "2/3", 0.6975]], "relaxed_in": "r²SCAN", "starting_structure": "a calculated one from the Alexandria database"}, "ground_state": {"method": "r²SCAN", "program": "our DFT code", "energy_above_hull_meV_per_atom": 38, "magnetic_order": "none"}, "run_times": {"this_property": ["Our DFT code, r²SCAN single point with Bader charges (6 atoms, 600 k-points): 16 s on 4 vCPUs (AMD EPYC)."]}}